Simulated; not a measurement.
{"formula": "Ba4Nb3VO12", "space_group": "Im-3m", "property": "magnetocrystalline anisotropy and orbital moments", "method": {"name": "r²SCAN with spin–orbit coupling, by second variation with a local stand-in for r²SCAN's exchange–correlation kernel in the spins' response", "program": "dft", "known_error": "On 20 ferromagnetic metals in our tests, given their measured structures and orders, it had the measured easy direction for 15 and the anisotropy constant within a factor of two for 10, but another order can reverse its sign."}, "notes": ["These values belong to the calculated collinear order, which may well not be the real one, and another order would have others.", "The finest k-mesh has 216 points, with 153 empty bands and a smearing of 0.1 eV.", "By its cubic symmetry the crystal has no anisotropy of second order.", "The remaining notes are on the crystal's structure and ground state.", "r²SCAN+U can choose the wrong magnetic order, or give one to a crystal that really has none."], "caution": "The crystal's structure or ground state is in some doubt; see the notes after the results.", "structure": {"cell": {"a": 8.178}, "sites": [["Ba", "8c", 0.25, 0.25, 0.25], ["Nb", "6b", 0, 0.5, 0.5], ["V", "2a", 0, 0, 0], ["O", "12d", 0.25, 0, 0.5], ["O", "12e", 0.2583, 0, 0]], "relaxed_in": "r²SCAN+U (U = 1 eV on V)", "starting_structure": "a calculated one from the Alexandria database"}, "values": {"anisotropy_constant_MJ_per_m3": null}, "ground_state": {"method": "r²SCAN+U", "program": "dft", "energy_above_hull_meV_per_atom": 15, "magnetic_order": "ferromagnetic", "kind_of_order_is_decided_in_this_method": false}, "notes_on_the_results": {"notes": ["None of the figures below is given as a value, since it is an oxide or a halide that comes out as a metal, which is often false and then spoils the anisotropy.", "Spin–orbit coupling is added to the collinear state by second variation. In r²SCAN the spin moments within atomic spheres are Nb −0.06, V 1.85 μB. This calculation leaves out the U, so its moments and gap differ from the ground state's. The net spin moment gives μ₀M = 0.09 T.", "Orbital moments within atomic spheres, in second variation, with the spins along a, and positive where parallel to the atom's spin: Nb −0.014; V −0.024 μB.", "The remaining notes are on the crystal's structure and ground state.", "The magnetic order is undecided, since the lowest states are too close to rank with confidence.", "The V ions lie on a symmetry axis and, by a rough count from the net moment, may have their d level partly filled. Uniform strains that split it led to no clearly lower state, but no run started from a Jahn–Teller distortion that alternates from ion to ion. So r²SCAN+U could have missed a gap that needs such a distortion, or an order of the orbitals or charges.", "The crystal comes out as a metal with its U, which suits insulators: a U favours moments, and an order of charges or orbitals that would open a gap can be missed."]}, "run_times": {"this_property": ["r²SCAN single point with force-theorem magnetic anisotropy (20 atoms, 6×6×6 k-mesh, spin-polarised): 25 s on 16 vCPUs (AMD EPYC)."]}}